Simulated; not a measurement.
{"material": "monolayer MoSe₂ on graphite", "family": "contacts to monolayer semiconductors", "design": {"channel": "MoSe2", "contact": "graphite", "face": null}, "system": "monolayer MoSe₂ on graphite", "channel": "MoSe₂", "contact": "graphite", "contact_structure": "Bernal", "contact_face": "(0001)", "method": "One unstrained sheet on a slab of the contact, relaxed in r²SCAN+rVV10 by our DFT code, with 0.1 eV of Gaussian smearing, from a structure that the learned potential PET-MAD had chosen and relaxed. The free sheet's HSE06 band edges, with spin–orbit shifts from r²SCAN in VASP, are placed by the electrostatic potential at the sheet's innermost atoms. The values are the cells' weighted mean.", "check_against_measurements": {"summary": "Against published spectra of 18 monolayers on clean conductors (such as those of Bruix et al.), hole barriers were 0.20 eV off (root mean square, and 0.64 at worst), and the change from one channel to another 0.13 eV off, while three monolayer transistors' electron barriers (Xing et al. and Liu et al.) were 0.16 to 0.63 eV under the calculated ones. The change from one contact to another is much less sure: in those spectra it was 0.23 eV off, no better than predicting no change (0.20), and in devices, mostly of thicker flakes that were calculated as one sheet, it was 0.34 eV off against 0.42, a gain that rests on one laboratory's series, with only 5 of 14 large calculated changes measured at half their size or more. One more measured contact gave no result, as its relaxation didn't settle. A later comparison, with one spectrum each of MoSSe, WSSe, PtTe₂, phosphorene, arsenene and PbI₂ (such as that of Sakano et al.), was worse: their hole barriers were 0.38 eV off (0.73 for phosphorene), and a change of channel 0.41 eV, against 0.73 for predicting none. Beyond those, only the dichalcogenides of Mo and W, PtSe₂, InSe and GaSe were compared. The other properties, the metallic compounds and most of the other contacts weren't.", "properties": {"electron barrier": {"bar": "missed, with an error of 0.23 eV in a change of contact in spectra, against 0.20 for predicting no change, though it met the bar in devices and, over all the spectra, for a change of channel", "least_change_taken_as_resolved": "0.45 eV"}, "hole barrier": {"bar": "missed, with an error of 0.23 eV in a change of contact in spectra, against 0.20 for predicting no change, though it met the bar in devices and, over all the spectra, for a change of channel", "least_change_taken_as_resolved": "0.45 eV"}}, "failed": {"a barrier's change between two contacts, against spectra": "an error in a change of 0.23 eV, against a bar of 0.40 and 0.20 for predicting no change, though it beat that against devices"}}, "limits": "This is an ideal, clean and static contact to an undoped sheet, unlike a metal that is evaporated straight onto one. The free sheet's edges are moved rigidly, which leaves out the contact's screening of the gap and the mixing of their states. Barriers read from transistors can be far lower. Only pure Fe, Co and Ni have spin, and no charge density wave is looked for. The sheet can shift one thin slab's work function by up to about 0.3 eV.", "definitions": "The electron barrier is the sheet's conduction edge less the Fermi level, and the hole barrier the Fermi level less its valence edge. The spacing is between the two facing planes of atoms. The work of separation parts the two without letting either relax.", "free_sheet": {"structure": "2H", "lattice_A": [3.304, 3.304], "ionisation_energy_eV": 5.622, "electron_affinity_eV": 3.817}, "values": {"electron_barrier_eV": 0.693, "hole_barrier_eV": 1.112, "work_function_of_slab_underside_eV": 4.297, "vacuum_level_change_on_adding_sheet_eV": 0.218, "rigid_work_of_separation_J_per_m2": 0.327, "spacing_between_outer_planes_A": 3.543}, "cells": [{"contact_thickness": "3 layers", "contact_strains": [0.0172, 0.0172], "area_A2": 37.81, "weight": 0.423, "values": {"electron_barrier_eV": 0.88, "hole_barrier_eV": 0.925, "work_function_of_slab_underside_eV": 4.465, "vacuum_level_change_on_adding_sheet_eV": 0.236, "rigid_work_of_separation_J_per_m2": 0.324, "spacing_between_outer_planes_A": 3.492}, "largest_force_eV_per_A": 0.016, "structure_from_learned_potential": {"cell_A": [[6.607, 0.0, 0.0], [-3.304, 5.722, 0.0], [0.0, 0.0, 28.171]], "symbols": ["Mo", "Se", "Se", "Mo", "Se", "Se", "Mo", "Se", "Se", "Mo", "Se", "Se", "C", "C", "C", "C", "C", "C", "C", "C", "C", "C", "C", "C", "C", "C", "C", "C", "C", "C", "C", "C", "C", "C", "C", "C", "C", "C", "C", "C", "C", "C", "C", "C", "C", "C", "C", "C", "C", "C", "C", "C", "C", "C"], "positions_A": [[1.917, 4.123, 19.514], [1.916, 6.028, 21.171], [1.917, 6.028, 17.855], [0.266, 6.981, 19.514], [0.264, 8.888, 21.17], [0.266, 8.889, 17.863], [5.22, 4.12, 19.517], [5.22, 6.028, 21.169], [5.221, 6.028, 17.864], [3.566, 6.98, 19.514], [3.569, 8.888, 21.169], [3.569, 8.889, 17.864], [0.023, 0.002, 14.267], [2.383, 0.819, 14.262], [0.495, 2.454, 14.262], [-1.393, 4.089, 14.264], [4.742, 1.637, 14.266], [2.855, 3.272, 14.262], [0.967, 4.907, 14.267], [2.383, 4.634, 14.267], [-1.865, 5.451, 14.262], [-0.449, 1.364, 14.266], [4.271, 2.999, 14.262], [3.798, 0.547, 14.266], [1.911, 2.182, 14.264], [0.023, 3.817, 14.262], [0.0, 0.0, 10.689], [2.36, 0.817, 10.689], [0.472, 2.452, 10.689], [-1.416, 4.087, 10.689], [4.72, 1.635, 10.689], [2.832, 3.27, 10.689], [0.944, 4.905, 10.689], [5.192, 0.272, 10.689], [0.944, 1.09, 10.689], [-0.944, 2.725, 10.689], [3.776, 4.36, 10.689], [3.304, 1.907, 10.689], [1.416, 3.542, 10.689], [-0.472, 5.177, 10.689], [0.0, 0.0, 7.0], [2.36, 0.817, 7.0], [0.472, 2.452, 7.0], [-1.416, 4.087, 7.0], [4.72, 1.635, 7.0], [2.832, 3.27, 7.0], [0.944, 4.905, 7.0], [2.36, 4.632, 7.0], [-1.888, 5.45, 7.0], [-0.472, 1.362, 7.0], [4.248, 2.997, 7.0], [3.776, 0.545, 7.0], [1.888, 2.18, 7.0], [0.0, 3.815, 7.0]]}, "structure_after_dft": {"cell_A": [[6.607, 0.0, 0.0], [-3.304, 5.722, 0.0], [0.0, 0.0, 28.171]], "symbols": ["Mo", "Se", "Se", "Mo", "Se", "Se", "Mo", "Se", "Se", "Mo", "Se", "Se", "C", "C", "C", "C", "C", "C", "C", "C", "C", "C", "C", "C", "C", "C", "C", "C", "C", "C", "C", "C", "C", "C", "C", "C", "C", "C", "C", "C", "C", "C", "C", "C", "C", "C", "C", "C", "C", "C", "C", "C", "C", "C"], "positions_A": [[1.922, 4.127, 19.242], [1.921, 6.033, 20.9], [1.921, 6.033, 17.581], [0.271, 6.987, 19.241], [0.27, 8.894, 20.899], [0.27, 8.896, 17.584], [5.225, 4.126, 19.243], [5.225, 6.033, 20.898], [5.225, 6.033, 17.585], [3.572, 6.985, 19.242], [3.573, 8.894, 20.898], [3.573, 8.894, 17.585], [0.018, -0.0, 14.096], [2.378, 0.818, 14.088], [0.49, 2.452, 14.089], [-1.398, 4.087, 14.09], [4.738, 1.635, 14.095], [2.85, 3.27, 14.089], [0.962, 4.904, 14.095], [2.378, 4.632, 14.096], [-1.87, 5.45, 14.09], [-0.454, 1.363, 14.096], [4.266, 2.997, 14.089], [3.793, 0.545, 14.095], [1.906, 2.18, 14.089], [0.018, 3.815, 14.09], [0.0, 0.0, 10.736], [2.36, 0.817, 10.736], [0.472, 2.452, 10.736], [-1.416, 4.087, 10.736], [4.72, 1.635, 10.736], [2.832, 3.27, 10.736], [0.944, 4.905, 10.736], [5.192, 0.272, 10.736], [0.944, 1.09, 10.736], [-0.944, 2.725, 10.736], [3.776, 4.36, 10.736], [3.304, 1.907, 10.736], [1.416, 3.542, 10.736], [-0.472, 5.177, 10.736], [0.0, 0.0, 7.367], [2.36, 0.817, 7.367], [0.472, 2.452, 7.367], [-1.416, 4.087, 7.367], [4.72, 1.635, 7.367], [2.832, 3.27, 7.367], [0.944, 4.905, 7.367], [2.36, 4.632, 7.367], [-1.888, 5.45, 7.367], [-0.472, 1.362, 7.367], [4.248, 2.997, 7.367], [3.776, 0.545, 7.367], [1.888, 2.18, 7.367], [0.0, 3.815, 7.367]]}}, {"contact_thickness": "3 layers", "contact_strains": [-0.0126, -0.0126], "area_A2": 66.16, "weight": 0.577, "values": {"electron_barrier_eV": 0.556, "hole_barrier_eV": 1.249, "work_function_of_slab_underside_eV": 4.173, "vacuum_level_change_on_adding_sheet_eV": 0.205, "rigid_work_of_separation_J_per_m2": 0.33, "spacing_between_outer_planes_A": 3.58}, "largest_force_eV_per_A": 0.029, "structure_from_learned_potential": {"cell_A": [[-1.652, 8.583, 0.0], [-6.607, -5.722, 0.0], [0.0, 0.0, 28.143]], "symbols": ["Mo", "Se", "Se", "Mo", "Se", "Se", "Mo", "Se", "Se", "Mo", "Se", "Se", "Mo", "Se", "Se", "Mo", "Se", "Se", "Mo", "Se", "Se", "C", "C", "C", "C", "C", "C", "C", "C", "C", "C", "C", "C", "C", "C", "C", "C", "C", "C", "C", "C", "C", "C", "C", "C", "C", "C", "C", "C", "C", "C", "C", "C", "C", "C", "C", "C", "C", "C", "C", "C", "C", "C", "C", "C", "C", "C", "C", "C", "C", "C", "C", "C", "C", "C", "C", "C", "C", "C", "C", "C", "C", "C", "C", "C", "C", "C", "C", "C", "C", "C", "C", "C", "C", "C", "C", "C", "C", "C"], "positions_A": [[-12.251, -1.13, 19.488], [-12.251, 0.776, 21.142], [-12.249, 0.777, 17.835], [-13.902, 1.732, 19.488], [-13.902, 3.638, 21.143], [-13.902, 3.64, 17.832], [-10.598, 1.731, 19.489], [-10.598, 3.638, 21.143], [-10.597, 3.638, 17.836], [-12.251, 4.592, 19.488], [-12.251, 6.499, 21.143], [-12.25, 6.498, 17.833], [-7.294, 1.732, 19.487], [-7.294, 3.638, 21.143], [-7.292, 3.638, 17.83], [-8.945, 4.591, 19.488], [-8.947, 6.499, 21.141], [-8.946, 6.5, 17.836], [-10.6, 7.454, 19.488], [-10.598, 9.36, 21.143], [-10.597, 9.361, 17.834], [0.012, 0.015, 14.295], [-1.005, 2.216, 14.279], [-2.402, 0.235, 14.277], [-3.8, -1.745, 14.276], [-5.198, -3.726, 14.292], [-2.021, 4.416, 14.277], [-3.418, 2.436, 14.289], [-4.816, 0.456, 14.287], [-6.214, -1.525, 14.278], [-3.037, 6.617, 14.278], [-4.435, 4.637, 14.289], [-5.833, 2.656, 14.309], [-7.23, 0.675, 14.293], [-7.103, 2.069, 14.305], [-6.468, -4.313, 14.288], [-1.258, -0.572, 14.283], [-4.308, 6.031, 14.279], [-5.706, 4.051, 14.301], [-0.877, 3.61, 14.273], [-2.275, 1.629, 14.279], [-3.672, -0.351, 14.279], [-5.07, -2.332, 14.28], [-1.894, 5.811, 14.28], [-3.292, 3.83, 14.284], [-4.689, 1.85, 14.299], [-6.086, -0.132, 14.286], [0.0, 0.0, 10.754], [-1.016, 2.201, 10.754], [-2.414, 0.22, 10.754], [-3.812, -1.761, 10.754], [-5.21, -3.741, 10.754], [-2.033, 4.402, 10.754], [-3.431, 2.421, 10.754], [-4.828, 0.44, 10.754], [-6.226, -1.541, 10.754], [-3.05, 6.602, 10.754], [-4.447, 4.622, 10.754], [-5.845, 2.641, 10.754], [-7.243, 0.66, 10.754], [-1.779, 7.189, 10.754], [-1.144, 0.807, 10.754], [-2.541, -1.174, 10.754], [-3.939, -3.154, 10.754], [-6.988, 3.448, 10.754], [-2.16, 3.008, 10.754], [-3.558, 1.027, 10.754], [-4.956, -0.954, 10.754], [-6.353, -2.934, 10.754], [-3.177, 5.209, 10.754], [-4.574, 3.228, 10.754], [-5.972, 1.247, 10.754], [-7.37, -0.734, 10.754], [0.0, 0.0, 7.0], [-1.016, 2.201, 7.0], [-2.414, 0.22, 7.0], [-3.812, -1.761, 7.0], [-5.21, -3.741, 7.0], [-2.033, 4.402, 7.0], [-3.431, 2.421, 7.0], [-4.828, 0.44, 7.0], [-6.226, -1.541, 7.0], [-3.05, 6.602, 7.0], [-4.447, 4.622, 7.0], [-5.845, 2.641, 7.0], [-7.243, 0.66, 7.0], [-7.116, 2.054, 7.0], [-6.48, -4.328, 7.0], [-1.271, -0.587, 7.0], [-4.32, 6.016, 7.0], [-5.718, 4.035, 7.0], [-0.889, 3.595, 7.0], [-2.287, 1.614, 7.0], [-3.685, -0.367, 7.0], [-5.083, -2.348, 7.0], [-1.906, 5.796, 7.0], [-3.304, 3.815, 7.0], [-4.701, 1.834, 7.0], [-6.099, -0.147, 7.0]]}, "structure_after_dft": {"cell_A": [[-1.652, 8.583, 0.0], [-6.607, -5.722, 0.0], [0.0, 0.0, 28.143]], "symbols": ["Mo", "Se", "Se", "Mo", "Se", "Se", "Mo", "Se", "Se", "Mo", "Se", "Se", "Mo", "Se", "Se", "Mo", "Se", "Se", "Mo", "Se", "Se", "C", "C", "C", "C", "C", "C", "C", "C", "C", "C", "C", "C", "C", "C", "C", "C", "C", "C", "C", "C", "C", "C", "C", "C", "C", "C", "C", "C", "C", "C", "C", "C", "C", "C", "C", "C", "C", "C", "C", "C", "C", "C", "C", "C", "C", "C", "C", "C", "C", "C", "C", "C", "C", "C", "C", "C", "C", "C", "C", "C", "C", "C", "C", "C", "C", "C", "C", "C", "C", "C", "C", "C", "C", "C", "C", "C", "C", "C"], "positions_A": [[-12.248, -1.128, 19.447], [-12.249, 0.78, 21.104], [-12.248, 0.778, 17.787], [-13.901, 1.732, 19.446], [-13.9, 3.64, 21.104], [-13.901, 3.642, 17.788], [-10.596, 1.733, 19.446], [-10.596, 3.64, 21.104], [-10.596, 3.64, 17.788], [-12.248, 4.594, 19.447], [-12.248, 6.501, 21.104], [-12.249, 6.5, 17.788], [-7.293, 1.732, 19.448], [-7.293, 3.641, 21.104], [-7.292, 3.64, 17.788], [-8.945, 4.595, 19.446], [-8.945, 6.502, 21.104], [-8.945, 6.501, 17.786], [-10.596, 7.454, 19.446], [-10.597, 9.362, 21.104], [-10.596, 9.363, 17.788], [0.013, 0.015, 14.219], [-1.004, 2.216, 14.201], [-2.401, 0.235, 14.194], [-3.799, -1.746, 14.192], [-5.197, -3.726, 14.216], [-2.02, 4.417, 14.199], [-3.417, 2.436, 14.21], [-4.815, 0.455, 14.207], [-6.213, -1.526, 14.198], [-3.037, 6.617, 14.198], [-4.434, 4.637, 14.211], [-5.832, 2.656, 14.234], [-7.23, 0.675, 14.216], [-7.103, 2.069, 14.23], [-6.467, -4.313, 14.215], [-1.258, -0.572, 14.202], [-4.307, 6.031, 14.197], [-5.705, 4.05, 14.227], [-0.876, 3.61, 14.196], [-2.274, 1.629, 14.199], [-3.672, -0.352, 14.193], [-5.069, -2.332, 14.2], [-1.893, 5.81, 14.203], [-3.29, 3.83, 14.208], [-4.688, 1.849, 14.221], [-6.086, -0.132, 14.207], [0.0, 0.0, 10.722], [-1.016, 2.201, 10.722], [-2.414, 0.22, 10.722], [-3.812, -1.761, 10.722], [-5.21, -3.741, 10.722], [-2.033, 4.402, 10.722], [-3.431, 2.421, 10.722], [-4.828, 0.44, 10.722], [-6.226, -1.541, 10.722], [-3.05, 6.602, 10.722], [-4.447, 4.622, 10.722], [-5.845, 2.641, 10.722], [-7.243, 0.66, 10.722], [-1.779, 7.189, 10.722], [-1.144, 0.807, 10.722], [-2.541, -1.174, 10.722], [-3.939, -3.154, 10.722], [-6.988, 3.448, 10.722], [-2.16, 3.008, 10.722], [-3.558, 1.027, 10.722], [-4.956, -0.954, 10.722], [-6.353, -2.934, 10.722], [-3.177, 5.209, 10.722], [-4.574, 3.228, 10.722], [-5.972, 1.247, 10.722], [-7.37, -0.734, 10.722], [0.0, 0.0, 7.142], [-1.016, 2.201, 7.142], [-2.414, 0.22, 7.142], [-3.812, -1.761, 7.142], [-5.21, -3.741, 7.142], [-2.033, 4.402, 7.142], [-3.431, 2.421, 7.142], [-4.828, 0.44, 7.142], [-6.226, -1.541, 7.142], [-3.05, 6.602, 7.142], [-4.447, 4.622, 7.142], [-5.845, 2.641, 7.142], [-7.243, 0.66, 7.142], [-7.116, 2.054, 7.142], [-6.48, -4.328, 7.142], [-1.271, -0.587, 7.142], [-4.32, 6.016, 7.142], [-5.718, 4.035, 7.142], [-0.889, 3.595, 7.142], [-2.287, 1.614, 7.142], [-3.685, -0.367, 7.142], [-5.083, -2.348, 7.142], [-1.906, 5.796, 7.142], [-3.304, 3.815, 7.142], [-4.701, 1.834, 7.142], [-6.099, -0.147, 7.142]]}}], "run_times": ["starting structure from the learned potential PET-MAD, 2 runs (54 to 99 atoms): 38 to 80 s each on 16 vCPUs (AMD EPYC).", "r²SCAN+rVV10 relaxation in our DFT code (54 atoms): 247 s on 16 vCPUs (AMD EPYC).", "r²SCAN+rVV10 single point in our DFT code (54 atoms): 81 s on 16 vCPUs (AMD EPYC).", "r²SCAN+rVV10 single points on the whole and its two parts in our DFT code (54 atoms): 62 s on 16 vCPUs (AMD EPYC).", "r²SCAN+rVV10 relaxation in our DFT code (99 atoms): 120 s on 60 vCPUs (AMD EPYC).", "r²SCAN+rVV10 single point in our DFT code (99 atoms): 143 s on 60 vCPUs (AMD EPYC).", "r²SCAN+rVV10 single points on the whole and its two parts in our DFT code (99 atoms): 34 s on 60 vCPUs (AMD EPYC)."]}